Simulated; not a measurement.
{"formula": "VCrAs4", "space_group": "Cm", "property": "magnetic moments under pressure", "method": {"name": "r²SCAN, from cells of slightly less and more volume with the shape and atoms relaxed, at 0 K", "program": "dft", "known_error": "In our tests of r²SCAN on three strongly magnetic metals, the net moment's fall with pressure was within 12% of the measured one in two of them, but three times too small in YFe₂, and in 29 crystals whose d ln m/d ln V was 1 or more, another meta-GGA found no magnetic order in half, and typically differed by a factor of two in the rest."}, "notes": ["The remaining notes are on the crystal's structure and ground state.", "r²SCAN puts the magnetic metals Cr, Fe and Co too low in energy beside many of their compounds, so one that has been made can seem unstable, most of all where that element is among its competing phases.", "A non-collinear magnetic order, of which none was calculated, may be lower.", "r²SCAN can give a metal moments that are too large, or that the real one lacks, and can choose the wrong order."], "caution": "The crystal's structure or ground state is in some doubt; see the notes after the results.", "structure": {"cell": {"a": 8.997, "b": 3.337, "c": 7.46, "beta": 120.05}, "sites": [["V", "2a", 0, 0, 0], ["Cr", "2a", 0.3138, 0, 0.3974], ["As", "2a", 0.0054, 0, 0.6597], ["As", "2a", 0.3017, 0, 0.7314], ["As", "2a", 0.5574, 0, 0.2928], ["As", "2a", 0.7484, 0, 0.0895]], "relaxed_in": "r²SCAN", "starting_structure": "a calculated one from the Open Quantum Materials Database"}, "values": {"log_moment_slope_with_log_volume": 3.1, "hydrostatic_bulk_modulus_GPa": 94.4}, "ground_state": {"method": "r²SCAN", "program": "dft", "energy_above_hull_meV_per_atom": 105, "magnetic_order": "antiferromagnetic"}, "notes_on_the_results": {"notes": ["With 2% less and more volume (steps of 0.02 in ln V), and the shape and atoms relaxed, in the same magnetic order, the pressure changes by +2.00 and −1.77 GPa, which is a bulk modulus of 94.4 GPa. Each 1% of volume changes a by 0.29%, b by 0.36% and c by 0.35%, and the angles too.", "The integral of the spin density's size, which is 0.54 μB per atom, changes by −6.24% when squeezed and by +6.14% when stretched, so d ln m/d ln V is 3.10.", "The remaining notes are on the crystal's structure and ground state.", "In its magnetic order, a distortion shifts atoms by up to 0.08 Å, which is averaged out in the structure that is given."]}, "run_times": {"this_property": ["r²SCAN relaxation in a fixed cell, 9 runs (24 atoms, 270 k-points, spin-polarised): from 1.7 min (2 steps) to 8.8 min (7 steps) on 16 vCPUs, summing to 48 min."]}}